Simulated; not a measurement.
{"formula": "CeNiIn4", "space_group": "Cmcm", "property": "magnetic ground state among collinear orders", "method": {"name": "r²SCAN", "program": "dft", "known_error": "On compounds of Ce, Yb and the actinides in our tests, it told rightly whether a magnet has a net moment or is an antiferromagnet in 29 of 41, and gave moments to 30 of 43 that have no magnetic order."}, "notes": ["The moments are spins alone, and a site's is that within a sphere whose radius is about 0.4 of its atom's shortest bond.", "r²SCAN leaves the 4f electron of trivalent Ce at the Fermi level, which can make an insulator a metal. A partly filled 4f shell has several states in r²SCAN, and a calculation can end in one that is up to 0.1 eV per atom above the lowest.", "r²SCAN can give a metal moments that are too large, or that the real one lacks, and can choose the wrong order.", "The moment on Ce is the spin alone, without the orbital moment, which opposes the spin and is usually larger."], "caution": "Some of these results are doubtful; see the notes after them.", "values": {"magnetic_order": "antiferromagnetic", "kind_of_order_is_decided_in_this_method": false, "net_moment_μB_per_formula_unit": 0.0, "site_moments_μB": {"Ce": [1.04, -1.04]}, "list_of_orders": [{"order": "the ground state's order (spins opposed in none of the Ce–Ce pairs at 4.47 Å, all at 5.32 Å and none at 6.20 Å)", "energy_meV_per_magnetic_atom": -1.1}, {"order": "parallel spins", "energy_meV_per_magnetic_atom": 0}, {"order": "spins opposed in none of the Ce–Ce pairs at 4.47 Å, none at 5.32 Å and all at 6.20 Å", "energy_meV_per_magnetic_atom": 0.6}, {"order": "spins opposed in none of the Ce–Ce pairs at 4.47 Å, all at 5.32 Å and all at 6.20 Å", "energy_meV_per_magnetic_atom": 1.1}, {"order": "spins opposed in all of the Ce–Ce pairs at 4.47 Å, 3/4 at 5.32 Å and half at 6.20 Å", "energy_meV_per_magnetic_atom": 1.5}]}, "structure": {"cell": {"a": 4.469, "b": 16.917, "c": 7.18}, "sites": [["Ce", "4c", 0, 0.3842, 0.25], ["Ni", "4c", 0, 0.7253, 0.25], ["In", "4a", 0, 0, 0], ["In", "4c", 0, 0.5761, 0.25], ["In", "8f", 0, 0.1894, 0.0473]], "relaxed_in": "r²SCAN", "starting_structure": "a calculated one from the Materials Project"}, "ground_state": {"method": "r²SCAN", "program": "dft", "energy_above_hull_meV_per_atom": 0}, "notes_on_the_results": {"notes": ["By their coarse meshes of k-points, the list's energies can be several meV off.", "The magnetic order is undecided, since the lowest states are too close to rank with confidence. One of them has a net moment of 1.1 μB per formula unit, and the values are for another. Spins are parallel out to 4.47 Å, and opposed in all of the Ce–Ce pairs at 5.32 Å and in none at 6.20 Å. The spins form (010) layers 3.9 to 4.5 Å apart, two up and two down.", "This is the lowest state found from ten collinear starts. The list's distances and energies, per Ce, are from rougher runs with fewer k-points, on the structure relaxed from parallel spins. With the full k-points, and relaxed only where that promised a gain, this state lies 0.7 meV per Ce below parallel spins. Relaxing this order promised next to no gain, so its structure is the one to which the parallel start relaxed. The list leaves out further states, from +1.5 up."]}}